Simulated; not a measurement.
{"subject": "Diffusion of one Ir adatom on bare InP(110)", "series": ["Adatoms on bare InP(110), in which the adatom changes", "Ir adatoms on bare faces of compounds and semiconductors, in which the substrate changes"], "substrate": "The cell has In₃₀P₃₀ and one adatom, in 12.49 × 11.77 Å at 90°, and is 24.3 Å high. The slab was cut from the bulk crystal, with 5 atomic layers and a bare, relaxed back. The lowest 2 are held. Its lattice constants are r²SCAN+rVV10's. The clean slab was relaxed in each semilocal method, also from one random shake, which found nothing lower by over 0.02 eV.", "method": {"r²SCAN+rVV10": "Plane-wave PAW in our DFT code, with a cutoff of 570 eV (the middle of a smooth one), 2 × 2 k-points shifted off Γ, Gaussian smearing of 0.01 eV extrapolated to zero, and a dipole correction. Spin is collinear, with a free moment. Each site and saddle is converged to 0.03 eV/Å on DFT's own forces, and each saddle's DFT curvature along its path is negative or nearly zero, unless a doubt says otherwise. Forces had an SCF tolerance of 1e-6 eV an atom, which is looser than the default. Each energy had the default, and the program's search for lower electronic states.", "rev-vdW-DF2": "Converged in the same way in the same cell, with a cutoff of 420 eV. r²SCAN+rVV10's points didn't give its barriers, so it had a search of its own, from those paths.", "PBEsol": "Converged in the same way in the same cell, with a cutoff of 420 eV. r²SCAN+rVV10's points didn't give its barriers, so it had a search of its own, from those paths.", "HSE06+D3(BJ)": "Single points on r²SCAN+rVV10's structures, at 420 eV, with the search for lower electronic states. D3 has its published weights, under which its coefficients can jump along a path, so the barriers are HSE06's without it. Only each route's highest saddle was repeated.", "search": "The learned potential PET-MAD-S v1.6.0, corrected to this case's 114 r²SCAN+rVV10 points, proposed the structures. From 17 unlike places it found 9 sites and traced 12 paths between sites. Exchange with the surface's atoms isn't covered. Every energy here is DFT's, but which sites a saddle joins, and the stability of each point in other directions, rest on that corrected potential. Its last rounds also let routes stop at minima beneath the surface that lie above the lowest site, and those then count among its sites.", "left_out": "The energies have no zero-point or thermal part, and no spin–orbit coupling. The cell is neutral, and the surface has no defects but those named."}, "known_errors": ["Against 87 measured barriers on flat faces, mostly of metals, r²SCAN+rVV10's median error is 26% (0.08 eV), more often too high than too low, which misses our mark of 20%. Between cases that share an adatom or a substrate and differ by over 0.1 eV, it has the right order in 169 of 186 pairs, with a mean error of 47% of the mean difference. The measurements have errors too, and those of different laboratories sometimes differ severalfold. Only 9 of them aren't on metals (Ge(001), Si(001), TiO2(110), graphene), and there the median error is 31% (0.09 eV), or 26% in PBEsol.", "Against 26 measured adsorption energies of metal atoms, nearly all on metals, r²SCAN+rVV10's median error is 26% (0.53 eV; always guessing the measured median gives 15%), and it binds too strongly in 21. That misses our mark of 10%.", "A harder search from other starts, begun on another potential, was made for 19 random cases of this sort (4 slower ones, on the less symmetric faces above all, had not ended, and may do worse). It changed 1 of 18 barriers by over 0.03 eV (+0.12 eV), and 3 more had a value in only one of the searches. Rearranged structures are only met by chance, and it met one over 0.1 eV below the usual search's lowest in 4 of those cases. In one its lowest site was 0.1 eV (3%) lower.", "Thicker or wider slabs of this sort weren't tried with an adatom."], "meanings": "An adsorption energy is from the clean slab and the free atom, and is negative where the atom binds. A barrier for hopping is the highest saddle on the lowest route that was found from the adatom's lowest site to a copy of it, less that site's energy. A structure counts as rearranged, and not as a site, if an atom of the slab has left its place, or if the adatom lies over 2 Å below where it would touch the slab from above (by covalent radii).", "doubts": ["Some of these results are doubtful; see the notes after them."], "energies_eV": {"barrier for hopping, in the easiest direction": {"r²SCAN+rVV10": 0.467, "rev-vdW-DF2": 0.456, "PBEsol": 0.605, "HSE06": 0.464}, "barrier for hopping, in any other direction": {"r²SCAN+rVV10": 0.941, "rev-vdW-DF2": 0.957, "PBEsol": 1.217, "HSE06": 0.9}, "adsorption energy": {"r²SCAN+rVV10": -5.162, "rev-vdW-DF2": -5.483, "PBEsol": -6.233, "HSE06+D3(BJ)": -4.846}, "adsorption energy in the rearranged structure": {"r²SCAN+rVV10": -6.338}}, "agreement_between_methods": ["The barrier for hopping spans 0.149 eV among these 4 methods, or 30% of their mean size.", "The adsorption energy spans 1.387 eV among these 4 methods, or 26% of their mean size.", "They agree on the sign of each energy that more than one of them gives."], "second_code": "r²SCAN+rVV10 single points in VASP, on our DFT code's structures in that functional, at 600 eV and with its own PAW datasets, put the barrier for hopping in the easiest direction at 0.465 eV. That is -0.002 eV (-0%) from our DFT code's, and VASP's largest force on a free atom is 0.03 eV/Å.", "routes_in_r²SCAN+rVV10": {"barrier for hopping, in the easiest direction": "The route runs along the [1-10] chains. On the corrected potential the route has 4 moves, of 2.0, 1.0, 2.0 and 0.8 Å, and advances by (-4.2, 0.0) Å. It stops at a minimum beneath the surface. ", "barrier for hopping, in any other direction": "The route runs across the [1-10] chains. On the corrected potential the route has 3 moves, of 1.0, 3.6 and 2.0 Å, and advances by (0.0, 5.9) Å. It stops at a minimum beneath the surface. "}, "sites_and_saddles_in_r²SCAN+rVV10": {"lowest site": {"nearest_neighbours_A": "1 P at 2.38, 1 P at 2.43, 1 P at 2.49, 1 In at 2.60, 1 In at 2.73, 1 In at 2.78", "height_over_the_clean_slab's_outermost_atom_A": -0.52, "most_displaced_atom_of_the_slab": "In, by 0.68 Å", "adatom's_Bader_charge_e": -0.44, "adatom's_Hirshfeld_moment_muB": 0.36, "cell's_moment_muB": 1.0, "highest_filled_and_lowest_empty_level_at_the_sampled_k_points_from_the_vacuum_eV": {"r²SCAN+rVV10": [-4.74, -4.24], "HSE06+D3(BJ)": [-4.83, -3.96]}, "atoms_around_the_adatom_A": "Ir 0.00 0.00 0.00; P 1.57 -0.24 -1.78; P -0.23 2.38 0.45; P -0.29 -2.44 0.39; In 2.17 1.41 0.25; In -2.47 1.18 -0.04; In -0.55 -1.72 -2.11; P -2.66 -0.32 -2.07"}, "saddle of the hop in the easiest direction": {"energy_over_the_lowest_site_eV": 0.467, "nearest_neighbours_A": "1 P at 2.25, 1 P at 2.29, 1 In at 2.64, 1 In at 2.74, 1 In at 2.98", "height_over_the_clean_slab's_outermost_atom_A": -0.44, "most_displaced_atom_of_the_slab": "In, by 0.66 Å", "adatom's_Bader_charge_e": -0.54, "adatom's_Hirshfeld_moment_muB": 0.5, "cell's_moment_muB": 1.0, "highest_filled_and_lowest_empty_level_at_the_sampled_k_points_from_the_vacuum_eV": {"r²SCAN+rVV10": [-5.17, -4.56], "HSE06+D3(BJ)": [-5.33, -4.21]}, "adatom's_rough_share_of_the_motion_along_the_path": 0.48, "atoms_around_the_adatom_A": "Ir 0.00 0.00 0.00; P 1.31 0.39 -1.79; P -0.67 -2.16 0.35; In -0.98 -1.15 -2.17; In 1.51 2.28 0.16; In -2.31 1.87 -0.14; P -2.96 0.37 -2.08; P -0.61 3.62 0.51; In 1.42 -3.52 -0.19; In 3.41 -1.09 -1.76"}, "saddle of the hop in another direction": {"energy_over_the_lowest_site_eV": 0.941, "nearest_neighbours_A": "1 P at 2.10, 1 In at 2.57, 1 In at 2.62, 1 In at 2.67", "height_over_the_clean_slab's_outermost_atom_A": -0.28, "most_displaced_atom_of_the_slab": "P, by 1.71 Å, with its neighbours 1 Ir at 2.10 Å", "adatom's_Bader_charge_e": -0.93, "adatom's_Hirshfeld_moment_muB": 0.49, "cell's_moment_muB": 1.0, "highest_filled_and_lowest_empty_level_at_the_sampled_k_points_from_the_vacuum_eV": {"r²SCAN+rVV10": [-5.23, -4.34], "HSE06+D3(BJ)": [-5.42, -4.13]}, "adatom's_rough_share_of_the_motion_along_the_path": 0.38, "atoms_around_the_adatom_A": "Ir 0.00 0.00 0.00; P 0.71 -0.82 1.80; In -2.01 -1.59 -0.20; In 0.74 1.38 -2.10; In 2.33 -1.28 -0.32; P -1.57 2.57 -1.95; P -3.95 -0.12 0.35; P 0.48 -0.22 -4.11"}, "other site 1, beneath the surface": {"energy_over_the_lowest_site_eV": 0.041, "place": "beneath the surface", "nearest_neighbours_A": "1 P at 2.29, 1 P at 2.30, 1 In at 2.48, 1 In at 2.69, 1 In at 2.97", "height_over_the_clean_slab's_outermost_atom_A": -0.99, "most_displaced_atom_of_the_slab": "In, by 0.81 Å", "adatom's_Bader_charge_e": -0.56, "adatom's_Hirshfeld_moment_muB": 0.35, "cell's_moment_muB": 1.0, "highest_filled_and_lowest_empty_level_at_the_sampled_k_points_from_the_vacuum_eV": {"r²SCAN+rVV10": [-4.98, -4.32]}, "atoms_around_the_adatom_A": "Ir 0.00 0.00 0.00; P -1.51 -1.08 -1.34; P 0.40 2.01 1.04; In -2.16 0.85 0.88; In 2.58 0.64 0.46; In 0.53 -2.67 -1.18; P 2.62 -1.15 -1.35; In 0.49 3.20 -1.23; In -1.54 0.37 -3.40; P 0.53 1.86 -3.43; P 0.53 -3.95 1.04"}, "other site 2, beneath the surface": {"energy_over_the_lowest_site_eV": 0.057, "place": "beneath the surface", "nearest_neighbours_A": "1 P at 2.27, 2 In at 2.56, 1 P at 2.57, 1 P at 2.59, 1 In at 3.01", "height_over_the_clean_slab's_outermost_atom_A": -1.07, "most_displaced_atom_of_the_slab": "In, by 0.42 Å", "adatom's_Bader_charge_e": -0.56, "adatom's_Hirshfeld_moment_muB": 0.33, "cell's_moment_muB": 1.0, "highest_filled_and_lowest_empty_level_at_the_sampled_k_points_from_the_vacuum_eV": {"r²SCAN+rVV10": [-4.96, -4.23]}, "atoms_around_the_adatom_A": "Ir 0.00 0.00 0.00; P -0.01 1.92 1.21; In 2.38 0.63 0.68; In -2.39 0.62 0.68; P 1.94 -1.14 -1.24; P -1.98 -1.14 -1.24; In -0.01 -2.82 -1.06; In -0.01 3.05 -1.11; P -0.02 1.80 -3.35; In 2.04 0.29 -3.33; In -2.07 0.29 -3.33"}, "other site 3, beneath the surface": {"energy_over_the_lowest_site_eV": 0.124, "place": "beneath the surface", "nearest_neighbours_A": "1 P at 2.25, 1 P at 2.29, 1 In at 2.59, 1 In at 2.82, 1 In at 2.86, 1 In at 2.89", "height_over_the_clean_slab's_outermost_atom_A": -0.77, "most_displaced_atom_of_the_slab": "P, by 0.49 Å", "adatom's_Bader_charge_e": -0.61, "adatom's_Hirshfeld_moment_muB": 0.42, "cell's_moment_muB": 1.0, "highest_filled_and_lowest_empty_level_at_the_sampled_k_points_from_the_vacuum_eV": {"r²SCAN+rVV10": [-5.34, -4.73]}, "atoms_around_the_adatom_A": "Ir 0.00 0.00 0.00; P 1.29 -1.44 1.13; P -0.37 1.22 -1.90; In 1.87 -0.15 -1.79; In -0.79 -2.70 0.25; In -0.45 2.82 0.19; In -2.54 -0.24 -1.34; P -2.85 -1.48 0.92; In 3.43 -2.40 0.05"}, "rearranged structure": {"energy_over_the_lowest_site_eV": -1.177, "nearest_neighbours_A": "1 P at 2.23, 2 P at 2.25, 1 In at 2.70", "height_over_the_clean_slab's_outermost_atom_A": -0.6, "most_displaced_atom_of_the_slab": "In, by 2.96 Å, with its neighbours 1 Ir at 2.70 Å", "adatom's_Bader_charge_e": -0.44, "adatom's_Hirshfeld_moment_muB": 0.35, "cell's_moment_muB": 1.0, "highest_filled_and_lowest_empty_level_at_the_sampled_k_points_from_the_vacuum_eV": {"r²SCAN+rVV10": [-4.71, -4.25]}, "atoms_around_the_adatom_A": "Ir 0.00 0.00 0.00; P 0.00 -1.44 -1.71; P -1.91 1.10 0.46; P 1.90 1.10 0.47; In 0.00 -2.04 1.76; In 2.06 2.67 -1.57; In -2.06 2.67 -1.57; In 0.00 -0.06 -3.82; In 2.04 -3.03 -1.67; In -2.04 -3.03 -1.67"}}, "in_the_other_searches": {"rev-vdW-DF2": {"lowest site": {"nearest_neighbours_A": "1 P at 2.38, 1 P at 2.43, 1 P at 2.47, 1 In at 2.60, 1 In at 2.75, 1 In at 2.83", "size_of_the_adatom's_moment_muB": 0.28}, "saddle of the easiest hop": {"nearest_neighbours_A": "1 P at 2.23, 1 P at 2.29, 1 In at 2.65, 1 In at 2.74", "size_of_the_adatom's_moment_muB": 0.42}}, "PBEsol": {"lowest site": {"nearest_neighbours_A": "1 P at 2.36, 1 P at 2.41, 1 P at 2.44, 1 In at 2.62, 1 In at 2.73, 1 In at 2.77", "size_of_the_adatom's_moment_muB": 0.28}, "saddle of the easiest hop": {"nearest_neighbours_A": "1 P at 2.22, 1 P at 2.28, 1 In at 2.62, 1 In at 2.74", "size_of_the_adatom's_moment_muB": 0.42}}}, "clean_surface": {"band_edges_on_a_Γ_centred_2x2_mesh_from_the_vacuum_eV": {"r²SCAN+rVV10": [-5.41, -4.07], "HSE06+D3(BJ)": [-5.6, -3.91]}, "the_same_at_the_k_points_of_the_adatom's_runs,_which_can_miss_the_edges": {"r²SCAN+rVV10": [-5.66, -3.79], "HSE06+D3(BJ)": [-5.86, -3.61]}}, "free_atom": {"moment_muB": {"r²SCAN+rVV10": 3.0, "rev-vdW-DF2": 3.0, "PBEsol": 3.0, "HSE06+D3(BJ)": 3.0}}, "notes_on_the_results": {"doubts": ["The search met a structure in which the atom has gone beneath the surface, or displaced or reacted with its atoms, and which is 1.18 eV lower in r²SCAN+rVV10, 1.36 eV lower in rev-vdW-DF2 and 1.06 eV lower in PBEsol. So any barriers are those of a metastable adatom, and the barrier to that structure, which wasn't calculated, may be lower.", "In r²SCAN+rVV10, rev-vdW-DF2 and PBEsol a path between sites that is lower than the hop leads down into a rearranged structure, on the corrected potential. It wasn't counted as a hop, so the atom may well sink or react before it hops, and no rates are given.", "At the lowest site the atom lies within the top layers, with six or more of their atoms around it, so it is no ordinary adatom.", "At the saddle of the hop in the easiest direction an atom far from the adatom has moved by 0.5 Å, so its energy probably depends on the cell's size."]}, "run_times": ["r²SCAN+rVV10 relaxation of a clean slab in our DFT code (60 atoms): 77 s on 16 vCPUs (AMD EPYC).", "search for sites and paths on the learned potential PET-MAD-S v1.6.0 (61 atoms): 262 s on 8 vCPUs (AMD EPYC).", "r²SCAN+rVV10 single points that steer the search in our DFT code, 23 runs (61 atoms): 106 to 653 s each on 16 vCPUs (AMD EPYC, AMD EPYC 9755, AMD EPYC 9R45, Intel Xeon, Intel Xeon 6975P-C).", "search for sites and paths on the learned potential PET-MAD-S v1.6.0, corrected to the DFT points so far, 18 runs (61 atoms): 326 to 4,092 s each on 8 vCPUs (AMD EPYC, Intel Xeon).", "r²SCAN+rVV10 points that settle a minimum, and its search for lower states, in our DFT code, 10 runs (61 atoms): 385 to 1,547 s each on 16 vCPUs (AMD EPYC, Intel Xeon).", "r²SCAN+rVV10 points that settle a saddle, and its search for lower states, in our DFT code, 6 runs (61 atoms): 457 to 1,242 s each on 16 vCPUs (AMD EPYC, AMD EPYC 9755, Intel Xeon).", "search for sites and paths on the learned potential PET-MAD-S v1.6.0, corrected to the DFT points so far, 15 runs (61 atoms): 434 to 3,601 s each on 16 vCPUs (AMD EPYC, Intel Xeon).", "r²SCAN+rVV10 single point of a clean slab, with the search for lower states, in our DFT code (60 atoms): 81 s on 16 vCPUs (AMD EPYC).", "r²SCAN+rVV10 states of a free atom in our DFT code (1 atoms): 242 s on 8 vCPUs (AMD EPYC).", "r²SCAN+rVV10 single point of a clean slab, for its band edges, in our DFT code (60 atoms): 9 s on one H200.", "rev-vdW-DF2 relaxation of a clean slab in our DFT code, 2 runs (60 atoms): 17 to 62 s each on 16 vCPUs (AMD EPYC).", "rev-vdW-DF2 single point of a clean slab, with the search for lower states, in our DFT code (60 atoms): 73 s on 16 vCPUs (AMD EPYC).", "rev-vdW-DF2 states of a free atom in our DFT code (1 atoms): 164 s on 8 vCPUs (AMD EPYC).", "rev-vdW-DF2 points that settle a minimum, and its search for lower states, in our DFT code, 9 runs (61 atoms): 174 to 1,104 s each on 16 vCPUs (AMD EPYC 9R45, Intel Xeon, Intel Xeon Platinum 8259CL).", "rev-vdW-DF2 points that settle a saddle, and its search for lower states, in our DFT code, 13 runs (61 atoms): 182 to 1,491 s each on 16 vCPUs (AMD EPYC, Intel Xeon, Intel Xeon Platinum 8259CL, Intel Xeon Platinum 8488C).", "rev-vdW-DF2 single points that steer the search in our DFT code, 31 runs (61 atoms): 71 to 300 s each on 16 vCPUs (AMD EPYC, AMD EPYC 9755, Intel Xeon, Intel Xeon 6975P-C, Intel Xeon Platinum 8488C).", "rev-vdW-DF2 single points that steer the search in our DFT code, 2 runs (61 atoms): 13 to 22 s each on one H100.", "PBEsol relaxation of a clean slab in our DFT code, 2 runs (60 atoms): 11 to 44 s each on 16 vCPUs (AMD EPYC).", "PBEsol single point of a clean slab, with the search for lower states, in our DFT code (60 atoms): 38 s on 16 vCPUs (AMD EPYC).", "PBEsol states of a free atom in our DFT code (1 atoms): 30 s on 8 vCPUs (AMD EPYC).", "PBEsol points that settle a minimum, and its search for lower states, in our DFT code, 7 runs (61 atoms): 97 to 817 s each on 16 vCPUs (AMD EPYC, Intel Xeon).", "PBEsol points that settle a saddle, and its search for lower states, in our DFT code, 7 runs (61 atoms): 127 to 285 s each on 16 vCPUs (AMD EPYC, Intel Xeon).", "PBEsol single points that steer the search in our DFT code, 17 runs (61 atoms): 39 to 266 s each on 16 vCPUs (AMD EPYC, Intel Xeon).", "HSE06+D3(BJ) single point of a clean slab, with the search for lower states, in our DFT code (60 atoms): 29 s on one H200.", "HSE06+D3(BJ) states of a free atom in our DFT code (1 atoms): 198 s on 8 vCPUs (AMD EPYC).", "HSE06+D3(BJ) single point of a clean slab, for its band edges, in our DFT code (60 atoms): 9 s on one H200.", "HSE06+D3(BJ) single points, with the search for lower states, in our DFT code (61 atoms): 81 s on one H100."]}